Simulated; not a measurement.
{"formula": "SrPdZn", "space_group": "P6_3/mmc", "property": "relaxed structure and formation energy", "method": {"name": "r²SCAN", "program": "dft", "known_error": "On alloys and other crystals with few anions or none in our tests, it missed measured formation enthalpies by 0.05 eV per atom and volumes by 1.5% on average. Its competing phases and elements may have used any of our builds. Put on one zero, their energies agreed within 0.13 meV per atom in nine of ten, but about one magnetic run in fifty ended in another state."}, "notes": ["A learned potential took the relaxation's first steps, and DFT finished it. No distortion of lower symmetry was looked for, except any that an order of spins or orbitals brings, so the crystal may be unstable against one.", "The hull is built from a list of measured and predicted phases of these elements, in the same method. Most of those were relaxed by a learned potential and then loosely by DFT, which in a few left the potential's cell as it was.", "In our tests the cohesive energies of 22 transition metals missed by 0.4 eV per atom on average, and a compound carries its elements' errors in proportion.", "The states at the Fermi level are averaged over about 0.1 eV.", "The formation energy is relative to fcc Sr (ferromagnetic in r²SCAN, unlike the real metal; the moments lower that metal by about 8 meV per Sr atom), fcc Pd (ferromagnetic in r²SCAN, unlike the real metal; the moments lower that metal by about 10 meV per Pd atom) and hcp Zn."], "structure": {"cell": {"a": 4.384, "c": 8.633}, "sites": [["Sr", "2a", 0, 0, 0], ["Pd", "2c", "1/3", "2/3", 0.25], ["Zn", "2d", "1/3", "2/3", 0.75]], "relaxed_in": "r²SCAN", "before_relaxation": {"source": "a calculated one from the Alexandria database", "space_group": "P6_3/mmc", "cell": {"a": 4.442, "c": 8.594}, "sites": [["Sr", "2a", 0, 0, 0], ["Pd", "2c", "1/3", "2/3", 0.25], ["Zn", "2d", "1/3", "2/3", 0.75]]}}, "values": {"formation_energy_eV_per_atom": -0.573, "energy_above_hull_meV_per_atom": 0, "cohesive_energy_eV_per_atom": 3.03, "band_gap_eV": 0.0, "states_at_fermi_level_per_eV_per_atom": 0.4, "unenhanced_sommerfeld_coefficient_mJ_per_K2_per_mol_of_atoms": 0.94, "density_g_per_cm3": 6.0, "volume_Å3_per_atom": 23.95, "magnetic_order": "none", "dimensions_of_bonding": 3, "is_polar": false, "nearest_neighbours_Å": {"Pd–Zn": 2.53, "Sr–Zn": 3.33}, "neighbours": {"Sr": "6 Zn at 3.33 Å and 6 Pd at 3.33 Å", "Pd": "3 Zn at 2.53 Å and 6 Sr at 3.33 Å", "Zn": "3 Pd at 2.53 Å and 6 Sr at 3.33 Å"}, "lowest_mixture_of_other_formulas": [{"formula": "Sr2Pd2Zn3", "space_group": "C2/m", "share_of_atoms": 0.583, "formation_energy_eV_per_atom": -0.523, "structure_is_from": "Alexandria"}, {"formula": "Sr2Pd2Zn", "space_group": "Immm", "share_of_atoms": 0.417, "formation_energy_eV_per_atom": -0.606, "structure_is_from": "OQMD"}], "energy_above_that_mixture_meV_per_atom": -15}, "notes_on_the_results": {"notes": ["Another structure of this formula, one built by analogy with a form of CaPdZn, in space group Pnma, lies 5 meV per atom above the crystal, which counts as a tie, and its volume is about 7% smaller.", "The relaxed crystal is itself among the listed phases, one from Alexandria.", "No lower state came from starting with parallel spins."]}, "run_times": {"relaxation_and_ground_state": ["The learned potential PET-MAD, first guess at the structure, which DFT may not use (6 atoms): 11 s on 4 vCPUs (AMD EPYC).", "r²SCAN single point, 5 runs (6 atoms): from 7 s (81 k-points, spin-polarised) to 12 s (726 k-points) on 4 vCPUs (AMD EPYC), summing to 45 s.", "r²SCAN relaxation (6 atoms, 405 k-points, 5 steps): 16 s on 4 vCPUs (AMD EPYC).", "r²SCAN relaxation (6 atoms, 726 k-points, 5 steps): 6 s on 16 vCPUs (AMD EPYC).", "r²SCAN single point with band energies (6 atoms, 405 k-points, bands at 147 k-points): 12 s on 4 vCPUs (AMD EPYC).", "Together these used 7.2 vCPU-minutes."]}}